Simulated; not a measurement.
{"film": "HfN", "face": "HfN(100)", "precursor": "HfI4", "co_reactants": ["N2H4"], "about": "A calculated cycle of thermal atomic layer deposition (ALD), in growth on one face of the film itself, so it says nothing of nucleation on another material. Its values are calculated, and use a measurement only where they say so. The precursor and the process may never have been tried, and volatility wasn't calculated. * marks an adsorbed species, (g) a gas and (s) a solid. Formulas show which atoms are joined, and no multiple bonds.", "caveat": "In rev-vdW-DF2's tests of this slab with Cl, CO and an adatom, a finer k-mesh than the energies' moved an energy of adsorption by up to 0.02 eV (1.1%), a wider cell (where the site was the same) by 0.01 eV (0.6%), and more held layers by 0.07 eV (3.0%), where the percentages are of those energies' mean size. Its low work function can bring the program's warning of density in the vacuum, but 7.5 Å more vacuum moved the energies of NH₃, NH₂ and Br by at most 0.001 eV (0.1% of their binding). Vibrations are taken on a rigid slab, so by the reduced mass the stretch of a bond to one of its N, other than H's, can be a quarter or more too low.", "series": ["Thermal ALD on HfN(100) with N2H4, in which the metal's precursor changes", "Thermal ALD on HfN(100) from HfI4, in which the co-reactant changes", "Thermal ALD from HfI4 and N2H4, in which the film or its face changes"], "conditions": "HfI4 at 10 Pa for 2 s, then N2H4 at 100 Pa for 10 s, each followed by 5 s in vacuum.", "method": {"slab": "The slab was cut from the crystal at rev-vdW-DF2's lattice (a = 4.529 Å), and is 6.9 Å thick, with its lowest 50% of atoms held and Hf and N outermost. In rev-vdW-DF2 it had the lowest surface energy of 6 endings with the film's own formula, of 6 low-index faces that aren't polar, each in its smallest cell.", "dft": "Plane-wave PAW DFT in our DFT code. Each adsorbed fragment and each step was calculated alone on a slab about 11 to 14 Å wide. Learned potentials proposed poses and paths, and rev-vdW-DF2 gave the structures and the adsorbates' harmonic vibrations. r²SCAN+rVV10, optB88-vdW and RPBE are single points on those. optB88-vdW is close kin to rev-vdW-DF2, so their agreement shows little. RPBE has no dispersion, and can leave a molecule unbound on those structures, which acts as a false barrier to its landing, so its kinetics means little for bulky precursors.", "network": "The steps were listed by rule: the loss of each ligand, the scissions of small fragments, chosen transfers of H and of ligands, and the ways to volatile products. A step outside that list may be faster. A metal complex or silane that any of our cycles doses is taken only in the pose in which it lands, even where a step makes it on the face. Some have a form that is lower by 0.2 to about 2 eV, so such a step can be far too slow. On a nitride the metal can also take one NH3, or a fragment of it, which may have fewer H as ligands leave. It keeps that while its other ligands leave in one assumed order. The metal and its N then join a nitride as at a kink, bare or with one adsorbed O, or in the further run with one halogen, and nitrides can grow in every run. No N bridges two adsorbed metal atoms, and the slab's own N can be bonded to, but leaves only by way of the solid. An amine or a hydrazine gives the metal N only by breaking on the face. For crowding, species with only N, H and the metal count as a co-reactant's, whichever reactant brought their N.", "rates": "Harmonic transition-state theory, on the adsorbates' own modes less a saddle's lowest, with those under 50 cm⁻¹ raised to that, and ideal gases with their full entropy. There's no tunnelling, and equivalent paths count once. Diffusion and a molecule's landing in its adsorbed state are assumed to have no barrier. An atom joins or leaves a solid, with no barrier, as a bare adatom. On a flat face a lone one usually lies well above the solid, so the last ligand may leave more easily at a real step or island. A metal atom can also do so with one of the face's O, as at a kink, and in a further run with one halogen. Either can give etching, which may or may not be real. Where DFT's layers of a compound film's own elements, or of Al or Zn, gather into islands, atoms also pass straight between those and the solids, which can speed etching as well as growth, though a step's values are a lone adatom's. Other atoms first have to leave theirs.", "simulation": "Our own mean-field rate equations, with 15 sites a nm² and nothing fitted to measurements, ran from the clean face for up to 100 cycles. Residues can go on building up for thousands, so even a growth that isn't marked as still changing may later fall, or stop. By-products never return, one with a metal, Si or B but no C or H leaves no faster than its vapour pressure in that functional allows (where it isn't also a reactant, and the calculated solids and 100 Pa of O2 can make it up; RPBE's is often many powers of ten above the others', and can give false etching), and the face keeps its structure. In a cycle, residues stay on top and block the face, and a solid that their chemical potentials favour is only noted. The precursor was also run by itself, on the steps that all its cycles on this face share, and once more with its metal's carbides, nitrides, oxides and phosphides free to grow and one atomic layer of the film within reach. Any carbon of its own can also become graphite, with no barrier, in a third such run, and in no other. In those three its own O, and its N except on a nitride, are crowded as its other fragments are. No other solid has a surface of its own, so the model can miss the growth of an oxide that ends a real window. The cycles ended sooner only where they repeated exactly, or were very slow to integrate. Any others are marked as still changing if their deposit varied by over 5% plus 0.005 atoms a nm² in the last 30, unless they swing. A swing's mean can depend on the time steps. The metal and each calculated compound of the film's two elements can grow, with no barrier to nucleation or to mixing, though a bare metal atom reaches a compound only through its pure solid, and one atomic layer of the earlier film can react in each cycle, or in the whole of a reactant's run by itself. Many windows rest on that depth. Bare foreign adatoms that are under 1e-20 a site name no solid, unless the face also holds islands of them, or bare carbon chains.", "crowding": "A fragment's binding weakens as in DFT's layers of it, or of one with the same two or more atoms other than H, and steeply beyond the densest, which a small cell can make too sharp for a large ligand. Any other, and NH3, is raised by the layer's spreading pressure times its van der Waals footprint, and if it's volatile by at most its binding. Any attraction in DFT's layers is left out, unless single atoms gather into islands. A gas with a calculated vapour pressure counts as volatile above 1e-4 Pa, a sharp switch that can itself start or stop the growth. Only this cycle's own layers lend their curves, so another cycle on this face may crowd the same fragment differently. A molecule that may lie on top of the layer takes almost no room, so one that evaporates slowly can pile up past a layer. A metal complex's saddle is raised as its reactants are, and any other by the mean of its two sides. There are no hydrogen bonds between unlike species, so NH3 and H2O are hindered too much. In 5678 of our rev-vdW-DF2 calculations of a fragment or a saddle in a layer of another, made after this rule was chosen, the mean rise was 0.52 eV, and 0.80 eV by this rule, whose mean error was 0.50 eV (77% of the rises' mean size). 40% of those layers were of O, CO, Cl or F, and 75% on pure metals. A full layer can jam, since a step's products need their whole size in it, which can give a false lack of growth. Growth can be very sensitive to those sizes: making one residue 7% smaller cut one cycle's a hundredfold, and giving fragments that differ only in H their own sizes, in place of one, moved some onsets by over 200 K, in several functionals alike. The model also assumes that H crowds only H, that bare metal atoms crowd only each other, that a co-reactant's own O, N, halogen, Si, B, Al or Zn species crowd only each other (but for O beside a halide or oxide precursor), and that all the rest crowd each other. In DFT's layers those groups do crowd each other. The assumption stands in for a real layer's defects and for reactions on top of it, so the groups' amounts can add up to more than a real face holds. One further run has a single group."}, "checks_against_measurements": ["This model missed our pass mark against published processes (70% of each outcome right, and temperatures within 50 K, better than guessing their median and 75% in order). So did an earlier version, whose cases guided its changes. It ran at its own doses, on flat faces, and is fitted to no case, but wasn't built blind to any. Growth counted, self-limited or not, at any temperature that the paper tried, unless one foreign solid stayed favoured. The figures are rev-vdW-DF2's. Its new cases are too few for a pass. Of 6 processes that grew the metal, it grew it in 3, but all of those are just old cases with one more dose. In 6 that grew an oxide or a nitride, it grew no metal, but nothing else either. For 7 precursors, its temperatures of decomposition were a mean 219 K from the published ones (42% of the absolute temperature; +162 K with its sign), or 120 K (23%; +40 K) if their carbon can become graphite, against 85 K for guessing their median. Many of the published ones are only upper bounds, and one is disputed. On the old cases, which are no test of the changes, it grew the metal in 19 of the 24 that did (RPBE in 4, and rev-vdW-DF2 in 2 if every adsorbate crowds every other), and wrongly in 3 of the 11 that didn't. It was off by 78 K (16%; +58 K) in 18 lowest reported temperatures of growth, against 47 K for guessing, and by 267 K (50%; +255 K) in 8 of decomposition, or 126 K (24%; +37 K) with graphite, against 86 K. Temperatures outside 50 to 650 °C count as those ends, and without graphite 9 of the 15 precursors didn't decompose below 650 °C. Most of the processes that grew the metal burn the ligands of Ru, Rh or Ir, and none confirms the model's growth from a chloride, or of a silicide or an aluminide.", "The model also missed our pass mark on published processes for Co, Cu, Ni, Pt, W and four nitrides, with no silicide or aluminide among them. They were listed beforehand, but the model was then changed after runs on closely related cycles, and a few weren't calculated. In rev-vdW-DF2 it grew the metal in 13 of 15 that did (7 if every adsorbate crowds every other, and 4 in RPBE), though two of those were only a Cu precursor's own decomposition. The count stayed at 13 until more of nitrogen's steps were added, which made it 14, but that came after these results had been seen, so the gain is no test. It grew the metal in just 2 of 12 more that had been set aside as poorer tests. It grew a conducting nitride in 2 of 10 that did, and only from 450 °C. Of 28 that gave an oxide, another nitride or nothing, it wrongly grew the conductor in 11 (4 with that crowding), and nothing in 14. With O₂ or O₃ as the only co-reactant, all 12 processes of Co, Cu, Ni and W really gave oxides, but it gave the metal in 7. It was off by a mean 122 K (23% of the absolute temperature; +89 K with its sign) in 11 lowest reported temperatures of growth, most of all on the nitrides, against 79 K for guessing their median. In 11 temperatures of decomposition, many only bounds and none on Cu or Ni, it was off by 264 K (51%; +264 K), or 135 K (26%; +84 K) with graphite, against 66 K. Those figures count as 650 °C the 2 that didn't grow below that, and the 7 that didn't decompose (1 with graphite).", "Against the tabulated enthalpies of 26 whole reactions of 12 precursors (halides, carbonyls and RuO₄), for each molecule of precursor, the mean absolute error was 1.57 eV (47% of the mean size) in rev-vdW-DF2, 1.59 (47%) in r²SCAN+rVV10, 1.94 (57%) in optB88-vdW and 1.76 (52%) in RPBE. Every one was too far uphill in every method, so the methods' spread doesn't show this error. VASP repeated three of them in all but RPBE, and was a further 0.05 to 0.36 eV uphill (2% to 13% of the error). In rev-vdW-DF2, 93 differences between them of over 0.3 eV (5.1 on average) were 15% off, and 95% had the right sign. So rev-vdW-DF2 missed our pass mark (0.5 eV and 15%). For 3 that burn two precursors' ligands, the mean absolute error was 5.53 eV (8.9% of the mean size) in rev-vdW-DF2, 4.46 (7.1%) in r²SCAN+rVV10, 5.67 (9.1%) in optB88-vdW and 4.88 (7.8%) in RPBE. So rev-vdW-DF2 missed our pass mark (the same).", "Against 15 barriers of small molecules on Ru, Rh, Ir and NiAl, derived from measurements (three are those of functionals that match molecular beams, one of them RPBE), the mean absolute error was 0.41 eV (46% of the mean size) in rev-vdW-DF2, 0.50 (55%) in r²SCAN+rVV10, 0.35 (39%) in optB88-vdW and 0.16 (18%) in RPBE. On average rev-vdW-DF2 put the 7 from the gas 0.56 eV (77%) too low, the 5 splittings on the surface 0.29 eV (31%) too low and the 3 recombinations 0.28 eV (22%) too high. In rev-vdW-DF2, 29 differences between them of over 0.2 eV (0.87 on average) were 58% off, and 86% had the right sign. So rev-vdW-DF2 missed our pass mark (0.2 eV and 25%, with differences under 50% off and 85% right in sign). RPBE met it. Trends between faces are barely tested. No measured case had a halogen, a precursor or a large ligand, or was on Mo or a silicide.", "Against 9 binding energies of H, O and small molecules on Ru, Rh and Ir, derived from measurements, the mean absolute error was 0.33 eV (29% of the mean size) in rev-vdW-DF2, 0.49 (43%) in r²SCAN+rVV10, 0.33 (29%) in optB88-vdW and 0.29 (25%) in RPBE. In rev-vdW-DF2, all of them were too strong. RPBE's error is mostly that of NH₃ and two alkanes, which it binds too weakly or not at all. In rev-vdW-DF2, 7 differences between them of over 0.2 eV (0.61 on average) were 25% off, and 100% had the right sign. So rev-vdW-DF2 missed our pass mark (0.2 eV and 25%, with differences under 50% off and 85% right in sign). Trends between faces are barely tested. No measured case had a halogen, a precursor or a large ligand, or was on Mo or a compound."], "this_network": {"fragments": 51, "steps": {"with a saddle": 87, "with no saddle on their lowest proposed path": 3, "with an estimated top": 16, "dropped, since a fragment of theirs falls apart by itself": 2, "left out for want of a value": 5}, "layers": 7, "left_out": ["Hf(NH2)(HI)I* → Hf(NH2)I* + HI*", "Hf(NH2)I4* + H* → Hf(NH2)I3* + HI*", "Hf(NH2)I2* + H* → Hf(NH2)I* + HI*", "Hf(NH)I2* → Hf(HI)NI*", "Hf(NH2)I* → Hf(HI)(NH)*"]}, "how_steps_are_given": "Each functional's list is the reaction energy and the barrier (electronic, in eV), and log10 of the rate constant per second at 200, 300 and 400 °C. All are for the bare face, and count from reactants that lie apart, so crowding changes them. A rate is the constant times each reactant's coverage, and a landing's is for one site at its dose's pressure. The bonds and the prefactor are rev-vdW-DF2's, and the prefactor goes with the electronic barrier at 300 °C. The lists of fastest steps rank only scissions, chosen transfers and desorption, and not additions or most other reverse steps, which may be faster.", "cycle": {"simulation": "rev-vdW-DF2's at 525 °C", "outcome": "self-limited growth, off the film's composition", "its last cycle's balance for each Hf atom, to two figures, without traces but with side reactions, which an endless supply of gas can make huge": "HfI4(g) + 5.6e+07 N2H4(g) → 0.33 Hf3N4(s) + 6.4 NHNH(g) + 6e+06 H2(g) + 2.1e+07 N2(g) + 7e+07 NH3(g) + 3.6 HI(g) + 0.32 I(g)", "doubt": "For its gases to leave at 525 °C, the model's crowding has to weaken their binding: I's by at least 1.3 eV. On a real face they may stay, or react in another way.", "route": "One closed route along that cycle's net flows, for one unit of Hf3N4. Others run beside it, so its net reaction needn't be the balance.", "net": {"reaction": "3 HfI4(g) + 9/2 N2H4(g) → Hf3N4(s) + 3/2 N2(g) + 2 NH3(g) + 12 HI(g)", "electronic energy, and free energy at 200, 300 and 400 °C with each gas at 1 bar, in eV": {"rev-vdW-DF2": [0.25, -6.21, -7.17, -8.14], "r²SCAN+rVV10": [0.5, -5.96, -6.92, -7.89], "optB88-vdW": [0.38, -6.09, -7.05, -8.02], "RPBE": [2.33, -4.14, -5.09, -6.07]}, "agreement": "The functionals agree on the sign at 300 °C, where they differ by up to 2.08 eV, or 32% of its mean size."}, "doses": [{"dose": "HfI4", "sum": "3 HfI4(g) → 3 HfI4*", "steps": [{"step": "HfI4(g) → HfI4*", "times": "3", "rev-vdW-DF2": [-4.8, 0.0, 3.5, 3.4, 3.4], "r²SCAN+rVV10": [-5.5, 0.0, 3.5, 3.4, 3.4], "optB88-vdW": [-4.97, 0.0, 3.5, 3.4, 3.4], "RPBE": [-2.73, 0.0, 3.5, 3.4, 3.4]}]}, {"dose": "N2H4", "sum": "3 HfI4* + 9/2 N2H4(g) → Hf3N4(s) + 3/2 N2(g) + 2 NH3(g) + 12 HI(g)", "steps": [{"step": "N2H4(g) → N2H4*", "times": "9/2", "rev-vdW-DF2": [-1.44, 0.0, 5.2, 5.1, 5.1], "r²SCAN+rVV10": [-1.6, 0.0, 5.2, 5.1, 5.1], "optB88-vdW": [-1.5, 0.0, 5.2, 5.1, 5.1], "RPBE": [-0.61, 0.0, 5.2, 5.1, 5.1]}, {"step": "N2H4* → NH2NH* + H*", "times": "9/2", "rev-vdW-DF2": [-0.71, 0.67, 7.0, 8.0, 8.7], "r²SCAN+rVV10": [-1.02, 0.65, 7.3, 8.2, 8.9], "optB88-vdW": [-0.89, 0.71, 6.6, 7.7, 8.4], "RPBE": [-0.9, 0.72, 6.5, 7.6, 8.4], "bonds_at_the_saddle": "N–H 1.39 Å", "log10_prefactor": 13.9}, {"step": "NH2NH* → NHNH* + H*", "times": "3/2", "rev-vdW-DF2": [-0.29, 1.02, 3.6, 5.1, 6.3], "r²SCAN+rVV10": [-0.49, 1.08, 2.9, 4.6, 5.8], "optB88-vdW": [-0.43, 0.99, 3.8, 5.3, 6.4], "RPBE": [-0.38, 1.09, 2.8, 4.5, 5.7], "bonds_at_the_saddle": "N–H 1.54 Å", "log10_prefactor": 14.1}, {"step": "NH2NH* → NH2* + NH*", "times": "3", "rev-vdW-DF2": [-1.36, 0.67, 7.0, 8.2, 9.0], "r²SCAN+rVV10": [-1.69, 0.71, 6.6, 7.8, 8.7], "optB88-vdW": [-1.54, 0.59, 7.9, 8.9, 9.6], "RPBE": [-1.55, 0.64, 7.4, 8.5, 9.3], "bonds_at_the_saddle": "N–N 1.89 Å", "log10_prefactor": 14.1}, {"step": "NHNH* → NHN* + H*", "times": "3/2", "rev-vdW-DF2": [0.34, 1.3, 0.6, 2.8, 4.3], "r²SCAN+rVV10": [0.17, 1.33, 0.3, 2.5, 4.1], "optB88-vdW": [0.23, 1.3, 0.7, 2.8, 4.4], "RPBE": [0.28, 1.33, 0.4, 2.6, 4.1], "bonds_at_the_saddle": "N–H 1.61 Å", "log10_prefactor": 14.2}, {"step": "NHN* → N2* + H*", "times": "3/2", "rev-vdW-DF2": [-0.25, 0.89, 5.3, 6.6, 7.6], "r²SCAN+rVV10": [-0.19, 0.91, 5.1, 6.5, 7.5], "optB88-vdW": [-0.29, 0.9, 5.2, 6.6, 7.5], "RPBE": [-0.56, 0.93, 4.9, 6.3, 7.3], "bonds_at_the_saddle": "N–H 1.42 Å", "log10_prefactor": 14.5}, {"step": "N2* → N2(g)", "times": "3/2", "rev-vdW-DF2": [0.69, 0.69, 8.0, 9.2, 9.9], "r²SCAN+rVV10": [0.78, 0.78, 7.1, 8.4, 9.3], "optB88-vdW": [0.75, 0.75, 7.4, 8.7, 9.5], "RPBE": [0.34, 0.34, 11.7, 12.2, 12.5], "log10_prefactor": 15.2}, {"step": "2 NH2* → NH3* + NH*", "rev-vdW-DF2": [1.08, 1.08, 3.5, 5.6, 7.1], "r²SCAN+rVV10": [1.15, 1.15, 2.7, 5.0, 6.6], "optB88-vdW": [1.06, 1.06, 3.7, 5.8, 7.3], "RPBE": [0.8, 0.8, 6.5, 8.1, 9.2], "bonds_at_the_saddle": "N–H 1.41 Å, N–H 1.25 Å", "log10_prefactor": 15.1}, {"step": "HfI4* + NH* → Hf(NH)I4*", "times": "3", "rev-vdW-DF2": [-0.81, 1.16, -0.3, 1.9, 3.4], "r²SCAN+rVV10": [-0.78, 1.29, -1.6, 0.7, 2.4], "optB88-vdW": [-0.77, 1.18, -0.5, 1.7, 3.2], "RPBE": [-0.88, 1.19, -0.6, 1.6, 3.1], "bonds_at_the_saddle": "Hf–N 3.14 Å", "log10_prefactor": 12.1}, {"step": "Hf(NH)I4* → Hf(NH)I3* + I*", "times": "3", "rev-vdW-DF2": [-0.93, 0.33, 9.0, 9.6, 10.0], "r²SCAN+rVV10": [-1.05, 0.33, 9.0, 9.6, 10.0], "optB88-vdW": [-0.93, 0.3, 9.4, 9.9, 10.3], "RPBE": [-0.89, 0.34, 8.9, 9.5, 10.0], "bonds_at_the_saddle": "Hf–I 4.38 Å", "log10_prefactor": 12.5}, {"step": "Hf(NH)I3* → Hf(NH)I2* + I*", "times": "3", "rev-vdW-DF2": [0.54, 0.63, 5.9, 7.1, 7.9], "r²SCAN+rVV10": [0.36, 0.66, 5.7, 6.9, 7.8], "optB88-vdW": [0.49, 0.6, 6.3, 7.4, 8.2], "RPBE": [0.24, 0.57, 6.7, 7.7, 8.5], "bonds_at_the_saddle": "Hf–I 5.18 Å", "log10_prefactor": 12.7}, {"step": "Hf(NH)I2* → HfNI2* + H*", "times": "3", "rev-vdW-DF2": [0.03, 0.95, 3.7, 5.3, 6.4], "r²SCAN+rVV10": [-0.02, 1.0, 3.1, 4.8, 6.0], "optB88-vdW": [-0.08, 0.96, 3.6, 5.2, 6.3], "RPBE": [-0.07, 1.01, 3.0, 4.7, 5.9], "bonds_at_the_saddle": "N–H 1.38 Å", "log10_prefactor": 13.6}, {"step": "HfNI2* → HfNI* + I*", "times": "3", "rev-vdW-DF2": [0.4, 0.73, 5.0, 6.4, 7.3], "r²SCAN+rVV10": [0.23, 0.61, 6.3, 7.4, 8.2], "optB88-vdW": [0.31, 0.66, 5.7, 6.9, 7.8], "RPBE": [0.19, 0.73, 4.9, 6.3, 7.3], "bonds_at_the_saddle": "Hf–I 3.66 Å", "log10_prefactor": 12.8}, {"step": "HfNI* → HfN* + I*", "times": "3", "rev-vdW-DF2": [0.33, 0.46, 7.4, 8.3, 8.9], "r²SCAN+rVV10": [0.35, 0.54, 6.5, 7.6, 8.3], "optB88-vdW": [0.3, 0.44, 7.6, 8.5, 9.0], "RPBE": [0.22, 0.47, 7.3, 8.2, 8.8], "bonds_at_the_saddle": "Hf–I 5.57 Å", "log10_prefactor": 12.3}, {"step": "HfN* → HfN(s), as at a kink, with no saddle by assumption", "times": "3", "reaction_energy_eV": {"rev-vdW-DF2": -3.27, "r²SCAN+rVV10": -3.31, "optB88-vdW": -3.12, "RPBE": -2.89}}, {"step": "NH2* + NH* → NH3* + N*", "rev-vdW-DF2": [1.4, 1.4, -1.7, 1.1, 3.0], "r²SCAN+rVV10": [1.51, 1.51, -2.9, 0.1, 2.2], "optB88-vdW": [1.45, 1.45, -2.3, 0.6, 2.6], "RPBE": [1.52, 1.52, -2.9, 0.0, 2.1], "bonds_at_the_saddle": "N–H 1.44 Å, N–H 1.26 Å", "log10_prefactor": 13.4}, {"step": "3 HfN(s) + N* → Hf3N4(s)", "reaction_energy_eV": {"rev-vdW-DF2": -1.29, "r²SCAN+rVV10": -1.35, "optB88-vdW": -1.24, "RPBE": -0.97}}, {"step": "NH3* → NH3(g)", "times": "2", "rev-vdW-DF2": [1.07, 1.07, 4.5, 6.3, 7.5], "r²SCAN+rVV10": [1.17, 1.17, 3.4, 5.4, 6.7], "optB88-vdW": [1.11, 1.11, 4.1, 5.9, 7.2], "RPBE": [0.59, 0.59, 9.6, 10.5, 11.1], "log10_prefactor": 15.7}, {"step": "H* + I* → HI(g)", "times": "12", "note": "No minimum was found for HI*, whose pieces stand for it.", "rev-vdW-DF2": [2.96, 2.96, -15.9, -10.6, -6.8], "r²SCAN+rVV10": [3.54, 3.54, -22.1, -15.7, -11.1], "optB88-vdW": [3.18, 3.18, -18.3, -12.5, -8.5], "RPBE": [2.68, 2.68, -13.0, -8.2, -4.7], "log10_prefactor": 15.4}]}]}, "competing_reactions": {"fastest_steps_of_each_reactant_and_ligand": {"HfI4*": [{"step": "HfI4* → HfI3* + I*", "rev-vdW-DF2": [0.51, 0.72, 5.1, 6.5, 7.4], "r²SCAN+rVV10": [0.3, 0.59, 6.5, 7.6, 8.4], "optB88-vdW": [0.45, 0.67, 5.7, 7.0, 7.9], "RPBE": [0.16, 0.63, 6.1, 7.3, 8.1], "bonds_at_the_saddle": "Hf–I 4.25 Å", "log10_prefactor": 12.8}, {"step": "HfI4* + H* → HfI3* + H* + I*", "note": "No minimum was found for HI*, whose pieces stand for it.", "rev-vdW-DF2": [0.51, 2.67, -14.4, -9.5, -6.1], "r²SCAN+rVV10": [0.3, 2.96, -17.6, -12.1, -8.3], "optB88-vdW": [0.45, 2.74, -15.2, -10.2, -6.6], "RPBE": [0.16, 2.6, -13.7, -8.9, -5.5], "bonds_at_the_saddle": "Hf–I 4.86 Å, I–H 1.79 Å", "log10_prefactor": 13.9}, {"step": "HfI4* → HfI4(g)", "rev-vdW-DF2": [4.8, 4.8, -31.9, -23.2, -17.1], "r²SCAN+rVV10": [5.5, 5.5, -39.3, -29.3, -22.3], "optB88-vdW": [4.97, 4.97, -33.6, -24.6, -18.3], "RPBE": [2.73, 2.73, -9.8, -4.9, -1.5], "log10_prefactor": 19.1}], "N2H4*": [{"step": "N2H4* → 2 NH2*", "rev-vdW-DF2": [-2.72, 0.23, 11.7, 12.0, 12.2], "r²SCAN+rVV10": [-3.13, 0.28, 11.2, 11.6, 11.9], "optB88-vdW": [-2.89, 0.19, 12.2, 12.4, 12.6], "RPBE": [-2.78, 0.22, 11.8, 12.1, 12.3], "bonds_at_the_saddle": "N–N 1.69 Å", "log10_prefactor": 14.0}, {"step": "N2H4* → NH2NH* + H*", "values": "as above"}, {"step": "N2H4* → N2H4(g)", "rev-vdW-DF2": [1.44, 1.44, 2.5, 5.0, 6.8], "r²SCAN+rVV10": [1.6, 1.6, 0.9, 3.7, 5.6], "optB88-vdW": [1.5, 1.5, 2.0, 4.6, 6.4], "RPBE": [0.61, 0.61, 11.4, 12.4, 13.0], "log10_prefactor": 17.7}]}, "the_precursor_alone": {"about": "One dose and purge of the precursor on the clean face at 400 °C, in rev-vdW-DF2's simulation.", "gases_given_off_less_taken_up_per_nm2": {"HfI4(g)": -1.8}, "left_on_each_nm2": {"HfI4*": 1.7, "I*": 0.52, "Hf*": 0.13}, "one_of_its_routes": "HfI4(g) → HfI4*", "steps": [{"step": "HfI4(g) → HfI4*", "values": "as above"}]}, "by_thermodynamics": {"about": "Each reactant's most favourable overall reaction by itself or with the film, whatever its rate, among the calculated solids and this network's gases, by rev-vdW-DF2's free energy at 300 °C.", "HfI4": "none", "N2H4": {"reaction": "6 HfN(s) + N2H4(g) → 2 Hf3N4(s) + 2 H2(g)", "electronic energy, and free energy at 200, 300 and 400 °C with each gas at 1 bar, in eV": {"rev-vdW-DF2": [-2.04, -2.77, -2.83, -2.89], "r²SCAN+rVV10": [-2.75, -3.48, -3.53, -3.6], "optB88-vdW": [-2.42, -3.15, -3.21, -3.27], "RPBE": [-1.13, -1.86, -1.92, -1.98]}, "agreement": "The functionals agree on the sign at 300 °C, where they differ by up to 1.61 eV, or 56% of its mean size."}}, "decomposition_in_the_gas": {"method": "Single points in Gaussian bases in our DFT code, on PBE0-D3(BJ) structures, for the single steps that a search with the learned potential OrbMol-v2 found likeliest. Saddles have transition-state theory's rates, and bonds that break without one a ceiling, from rejoining at every collision. The rates are for 10 Pa of the vapour in 100 Pa of N2, and are forward ones alone, so less is lost where the products rejoin. Surfaces, chains and routes of several steps aren't counted, and can be far faster. Against 5 measured rates of silanes' and aluminium alkyls' eliminations at high pressure, the rates were off by a mean factor of 18.1 in ωB97M-V, 19.8 in PBE0-D3(BJ) and 86.0 in r²SCAN-D4. As free-energy barriers, in ωB97M-V, 8 differences between them of over 0.2 eV (0.68 on average) were 29% off, and 100% had the right sign. So ωB97M-V missed our pass mark (tenfold, with differences under 50% off and 85% right in sign). No transition metal's rate was checked, nor the slowing at low pressure. These rates aren't in the simulation.", "HfI4": {"fastest_at_400_°C": "HfI4 → HfI3 + I", "log10 of a ceiling on the calculated channels' forward rate per second at 200, 300 and 400 °C": {"ωB97M-V": [-20.1, -14.1, -10.0], "PBE0-D3(BJ)": [-21.8, -15.4, -11.1], "r²SCAN-D4": [-21.5, -15.2, -10.9], "ωB97M(2)": [-22.6, -16.1, -11.7], "CCSD(T)": [-22.4, -15.9, -11.5]}}, "N2H4": {"fastest_at_400_°C": "N2H4 → 2 NH2", "doubts": ["The total lacks N2H4 → NHNH + H2, which has no rate but may be faster."], "log10 of a ceiling on the calculated channels' forward rate per second at 200, 300 and 400 °C": {"ωB97M-V": [-16.7, -11.6, -8.0], "PBE0-D3(BJ)": [-16.1, -11.1, -7.6], "r²SCAN-D4": [-13.5, -9.0, -5.9], "ωB97M(2)": [-16.8, -11.7, -8.1], "CCSD(T)": [-15.6, -10.7, -7.3]}}}}, "simulated_growth": {"about": "Simulated every 25 °C. Growth is the metal's atoms a nm² in the last cycle, and counts from 0.15. It's unlimited, as in chemical vapour deposition, if it's over 30 or if a dose of the precursor by itself still deposits over a quarter as much after 200 to 1,900 s of it, on the shared steps, which lack any traps or routes that this cycle's add. That deposit may then still be changing, by tenfold or more. What one reactant deposits otherwise is named at about that share, and etching is a net loss of the metal. Such rates assume an endless supply of gas. Self-limited growth needn't be saturated, since the cycle may clear the residues that stop a reactant by itself. A window is where growth is self-limited, the metal's share of the deposit is within 9 at.% of the film's, the precursor doesn't go on depositing with its residues, and no foreign solid is named. One is named only if it's favoured at the end of every dose (in unlimited growth, of the precursor's), among the elements and the incomplete set of compounds, nearly all binary, that were calculated. The face also has to hold over one atom a nm² of each of its foreign elements, even if only in whole ligands, so a solid may be favoured within a window too. Of several, the one that gains most for each of its atoms is named, though another may be more stable. Where the cycles swing, and no solid passes that test in all of them, one that passes it in over half of them is named. Here a deposit with over 7 N for 6 Hf is off the film's composition too, since Hf3N4 would otherwise count as HfN. All four functionals put every checked deposition from a halide, a carbonyl or RuO4 too far uphill, by about half of its enthalpy's mean size, so a lack of growth, or etching, may be false even where they agree.", "doubt": "On a nitride the model has only some of the states through which a real cycle may run, and the metal has to lose its halogens and organic ligands before it joins the film. That can decide the outcome, so a lack of growth may be false. In rev-vdW-DF2 a deposit of another composition grows at 525 to 650 °C, which doesn't count as the film. At 525 °C the solids gain 1.3 N for each Hf. Near or below the simulated amounts of NH2*, DFT's layers rebuild the face or react, so their saturation is unsure, and a real face may go on reacting.", "rev-vdW-DF2": {"outcomes": {"50 to 500 °C": "no growth of HfN", "525 to 650 °C": "self-limited growth, off the film's composition"}, "°C": [100, 150, 200, 250, 300, 350, 400], "Hf in a cycle": [0, 0, 0, 0, 0.0085, 0.066, 0.012], "N in a cycle": [0, 0, 0, 0, 0.011, 0.088, 0.015], "Hf from the precursor alone": [0, 0, 0, 0, 0, 0, 0], "at_400_°C_where_the_cycles_give_no_growth": {"left_on_each_nm2": {"I*": 4.9}, "most_limiting_step": "H* + I* → HI(g), in the dose and purge of N2H4. Its barrier on the bare face is 2.96 eV. Made ten times faster both ways, it raises the growth a few cycles later from 0.012 to 0.018, the most of 30 tried that pile up no residue. Over the last 20 of 200 more cycles the mean growth is 0.019 with that haste, and 0.012 without."}}, "r²SCAN+rVV10": {"outcomes": {"50 to 600 °C": "no growth of HfN", "625 to 650 °C": "self-limited growth, off the film's composition"}, "°C": [100, 150, 200, 250, 300, 350, 400], "Hf in a cycle": [0, 0, 0, 0, 0, 0, 0.016], "N in a cycle": [0, 0, 0, 0, 0, 0.0056, 0.021], "Hf from the precursor alone": [0, 0, 0, 0, 0, 0, 0], "at_400_°C_where_the_cycles_give_no_growth": {"left_on_each_nm2": {"HfNI3*": 1.9, "NH*": 1.5, "NH2*": 0.12, "I*": 0.11}, "most_limiting_step": "H* + I* → HI(g), in the dose and purge of N2H4. Its barrier on the bare face is 3.54 eV. Made ten times faster both ways, it raises the growth a few cycles later from 0.016 to 0.064, the most of 29 tried that pile up no residue. Over the last 20 of 200 more cycles the mean growth is 0.063 with that haste, and 0.016 without."}}, "optB88-vdW": {"outcomes": {"50 to 575 °C": "no growth of HfN", "600 to 650 °C": "self-limited growth, off the film's composition"}, "°C": [100, 150, 200, 250, 300, 350, 400], "Hf in a cycle": [0, 0, 0, 0, 0.0061, 0.056, 0.091], "N in a cycle": [0, 0, 0, 0, 0.0081, 0.074, 0.12], "Hf from the precursor alone": [0, 0, 0, 0, 0, 0, 0], "at_400_°C_where_the_cycles_give_no_growth": {"left_on_each_nm2": {"I*": 2.0, "HfNI3*": 1.2, "NH*": 0.088}}}, "RPBE": {"outcomes": {"50 to 400 °C": "no growth of HfN", "425 to 650 °C": "self-limited growth, off the film's composition"}, "°C": [100, 150, 200, 250, 300, 350, 400], "Hf in a cycle": [0, 0, 0, 0.014, 0.0089, 0.019, 0.073], "N in a cycle": [0, 0, 0, 0.019, 0.012, 0.025, 0.097], "Hf from the precursor alone": [0, 0, 0, 0, 0, 0, 0], "at_400_°C_where_the_cycles_give_no_growth": {"left_on_each_nm2": {"I*": 4.7, "NH*": 0.51}, "most_limiting_step": "H* + I* → HI(g), in the dose and purge of N2H4. Its barrier on the bare face is 2.68 eV. Made ten times faster both ways, it raises the growth a few cycles later from 0.073 to 0.49, the most of 25 tried that pile up no residue. Over the last 20 of 200 more cycles the mean growth is 0.49 with that haste, and 0.073 without."}}, "rev-vdW-DF2, if every adsorbate crowds every other": {"50 to 275 °C": "no growth of HfN", "300 to 650 °C": "self-limited growth, off the film's composition"}, "rev-vdW-DF2, if a metal atom can join or leave the film with one halogen, as at a kink": {"50 to 300 °C": "no growth of HfN", "325 to 350 °C": "self-limited growth, off the film's composition", "375 to 500 °C": "no growth of HfN", "525 to 650 °C": "self-limited growth, off the film's composition"}}, "one_simulated_cycle": {"about": "Cycle 9 of rev-vdW-DF2's simulation at 525 °C, on each nm². Only the largest amounts are given.", "doses": [{"dose": "HfI4", "gases_given_off_less_taken_up": {"HfI4(g)": -0.17, "I(g)": 0.052}, "left_after_its_purge": {"I*": 4.5, "HfI4*": 0.16}, "change_in_solids": {"HfN(s)": 0.026}}, {"dose": "N2H4", "gases_given_off_less_taken_up": {"NH3(g)": 12000000, "N2H4(g)": -9100000, "N2(g)": 3400000, "H2(g)": 990000, "NHNH(g)": 1.1, "HI(g)": 0.6}, "left_after_its_purge": {"I*": 4.5}, "change_in_solids": {"Hf3N4(s)": 0.061, "HfN(s)": -0.025}}]}, "simulated_window_up_to_400_°C": {"rev-vdW-DF2": "none", "r²SCAN+rVV10": "none", "optB88-vdW": "none", "RPBE": "none", "agreement": "No functional has one.", "rev-vdW-DF2, if every adsorbate crowds every other": "none", "rev-vdW-DF2, if the steps whose tops weren't found have no barrier": "none", "rev-vdW-DF2, if a metal atom can join or leave the film with one halogen, as at a kink": "none"}}